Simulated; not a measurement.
{"formula": "Lu2Ti2O7", "space_group": "Fd-3m", "property": "surface energy and band edges", "of": {"face": "(3 1 1)", "terminations": ["O, with 2 Lu (out of Lu3Ti) at 1.13 Å, 2 O at 1.38 Å, O at 1.90 Å, half a plane of O at 2.13 Å and O at 2.26 Å beneath it as cut", "half a plane of O, with LuTi (out of Lu3Ti) at 1.00 Å, 2 O at 1.25 Å, O at 1.77 Å, 2 O at 2.00 Å and LuTi3O2 at 2.51 Å beneath it as cut"]}, "method": {"name": "r²SCAN on a slab", "program": "dft"}, "notes": ["The cut isn't flat, but goes round some atoms.", "The cut breaks 16.9 Lu–O (2.16 to 2.44 Å) and 8.4 Ti–O (1.95 Å) bonds per nm², for the two new faces together.", "The slab's two sides differ, so its energy and stress are their means, and any pair of numbers is in the order of the terminations.", "The slab is bare and stoichiometric. A learned potential (PET-OMat) chose its cut.", "The remaining notes are on the crystal's structure and ground state.", "A real form can lie above another if it is made at high pressure or temperature. DFT can also misrank two forms, as r²SCAN puts rutile above anatase, and hcp Co above bcc.", "In a wide-gap oxide of Ti, V, Nb, Ta, Mo or W, the gap in r²SCAN is typically 0 to 15% below the measured edge of absorption, by our tests."], "caution": "Some of these results are doubtful; see the notes after them.", "structure": {"origin_choice": 2, "cell": {"a": 9.999}, "sites": [["Lu", "16c", 0, 0, 0], ["Ti", "16d", 0.5, 0.5, 0.5], ["O", "8a", 0.125, 0.125, 0.125], ["O", "48f", 0.4179, 0.125, 0.125]], "relaxed_in": "r²SCAN", "starting_structure": "a calculated one from the Materials Project", "slab": {"atoms": 132, "thickness_A": 18.1, "surface_cell": {"a": 7.07, "b": 12.25, "gamma": 106.8}}}, "values": {"mean_surface_energy_J_per_m2": null, "ionisation_energy_eV": null, "electron_affinity_eV": null}, "ground_state": {"method": "r²SCAN", "program": "dft", "energy_above_hull_meV_per_atom": 19, "magnetic_order": "none"}, "notes_on_the_results": {"notes": ["As cut, the slab has an electric field inside, from a polar cut or from charge that passes between its sides, and it wasn't relaxed. Another termination of this face needn't have one. Such a field tilts a slab's levels, and makes its energy depend on its thickness. So its figures are unreliable, and none is given as a value.", "The remaining notes are on the crystal's structure and ground state.", "The crystal lies 19 meV per atom above another structure of this formula, one built by analogy with a form of Tb₂Ti₂O₇, in space group P2_1."], "on_the_method": {"known_error": "None applies, since it gives no value."}}, "run_times": {"this_property": ["The learned potential PET-OMat, first guess at the structure, which DFT may not use (22 atoms): 11 s on 4 vCPUs (AMD EPYC).", "The learned potential PET-OMat, screening and relaxations of candidate slabs, 6 runs: from 2.2 min (at most 128 atoms, 1 face) to 10 min (at most 200 atoms, 1 face) on 16 vCPUs, summing to 29 min.", "r²SCAN single point, 19 runs: from 21 s (22 atoms, 99 k-points) to 19 min (176 atoms, 32 k-points, cell with vacuum) on 16 vCPUs, summing to 71 min.", "r²SCAN single point, 6 runs: from 9 s (22 atoms, 45 k-points) to 66 s (66 atoms, 4 k-points, cell with vacuum) on 4 vCPUs, summing to 2.7 min.", "r²SCAN relaxation in a fixed cell, 4 runs (cell with vacuum): from 47 s (66 atoms, 9 k-points, 9 steps) to 5.5 min (110 atoms, 6 k-points, 11 steps) on 16 vCPUs, summing to 9.6 min.", "r²SCAN single point with band energies, 2 runs (110 atoms, 9 k-points, cell with vacuum): 2.0 min (bands at 14 k-points) and 2.3 min (bands at 16 k-points) on 16 vCPUs (AMD EPYC).", "r²SCAN single point with band energies (22 atoms, 3×3×3 k-mesh, bands at 1 k-point): 5 s on 4 vCPUs (AMD EPYC).", "HSE06 single point with band energies (22 atoms, 3×3×3 k-mesh, bands at 2 k-points): 13 s on 16 vCPUs (AMD EPYC 9R45).", "HSE06 single point, 2 runs (66 atoms, 4 k-points, cell with vacuum): 23 to 53 min each on 16 vCPUs (AMD EPYC).", "Together these used 51 vCPU-hours.", "These runs were for 7 cuts of its faces together."]}}